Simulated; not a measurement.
{"formula": "BiO(NO3)", "space_group": "Pcca", "property": "point defect", "of": {"defect": "interstitial Bi"}, "method": {"name": "r²SCAN+rVV10 supercell at one k-point, searched from several starting structures in PBEsol, corrected for its size, and set against HSE06's band edges", "program": "VASP 6.6.1, with our DFT code for the band edges and the permittivity, and pydefect 0.10.1 for the correction"}, "notes": ["Charges from +3 to −3 were calculated, in a supercell of 96 atoms whose images lie 11.3 Å apart. There, at one mean-value k-point, away from Γ, VASP relaxed 23 defect structures with PBEsol, and then, with r²SCAN+rVV10, the best at each charge that the defect held. A relaxation stops, often at its first step in the second functional, once it is predicted to gain under 4 meV more in the first or 8 meV in the second, and that gain is counted. One that runs out of steps may have up to 50 meV left. The size correction (after Kumagai and Oba) uses a static permittivity of 11 to 44 by axis.", "Only its likeliest places were calculated, so a lower one may have been missed. Only the nearest neighbours are listed, so longer bonds may be left out.", "The remaining notes are on the crystal's structure and ground state.", "Without spin–orbit coupling, a wide gap in r²SCAN+rVV10 of an oxide of Bi is typically within about 10% of the measured edge of absorption.", "With spin–orbit coupling a gap in r²SCAN+rVV10 is usually too narrow, so it needn't be nearer the real one than the gap without."], "caution": "Some of these results are doubtful; see the notes after them.", "values": {"stable_charges": null, "transition_levels": null, "formation_energy_with_fermi_level_at_valence_band_top_eV": null, "formation_energy_with_fermi_level_in_mid_gap_eV": null}, "structure": {"cell": {"a": 5.63, "b": 9.223, "c": 5.646}, "sites": [["Bi", "4c", 0, 0.1321, 0.25], ["N", "4c", 0, 0.6366, 0.25], ["O", "4c", 0, 0.5067, 0.25], ["O", "4d", 0.25, 0, 0.0141], ["O", "8f", 0.1351, 0.2896, 0.8878]], "relaxed_in": "r²SCAN+rVV10", "starting_structure": "a guess, made by putting other elements into another crystal's structure, and relaxing or resizing it with learned potentials"}, "ground_state": {"method": "r²SCAN+rVV10", "program": "our DFT code", "energy_above_hull_meV_per_atom": 0, "magnetic_order": "none"}, "notes_on_the_results": {"notes": ["The band edges are HSE06's, by our DFT code, 4.1 eV apart. Aligned by the mean electrostatic potential, HSE06's valence-band top lies 0.66 eV below r²SCAN+rVV10's, and its conduction-band bottom 0.40 eV above r²SCAN+rVV10's, whose gap is 3.03 eV with the supercell's settings. These values leave out spin–orbit coupling, which narrows the ground state's gap by 0.60 eV. Unless it is said below, a deep level stays put while those edges move, so its depth changes by that edge's shift.", "The defect's levels aren't settled, since at a charge of +2, 0, −1 and −2 a run didn't finish or didn't settle, and at a charge of −3 the whole cell rearranged. Started from the same rearrangement, the perfect supercell gains nothing that matters in PBEsol, so the rearrangement is the defect's own, and reaches too far for this cell.", "The study goes on without counting those runs of the defect, so none of the numbers below is settled. That leaves no calculated state at a charge of 0, −2 and −3, though one there may be stable. It may lie far lower, so any formation energy below may be far too high, and any charge beyond those that were calculated is a guess. As the Fermi level rises through the gap, the defect's charge goes from +3 to +2, then +1, then −1. (+3/+2) lies 1.96 eV above the valence-band top and 2.14 eV below the conduction-band bottom: its electron traps itself on and around one N (one with 3 O neighbours). That comes from the closed shell's own orbital, counted from the band edge, which avoids the self-interaction that spreads such a carrier. This level moves with that edge, so HSE06's shift is no part of its depth. In our tests an electron that spreads this far over its neighbours came out up to 1 eV deeper than in HSE06, where that charge often wasn't stable. (+2/+1) lies 2.08 eV above the valence-band top and 2.02 eV below the conduction-band bottom. (+1/−1) isn't settled: at a charge of 0, a state that holds its electron may be missing. Whatever that state's energy, the charges +1 and −1 cross 2.38 eV above the valence-band top and 1.72 eV below the conduction-band bottom, so the donor level is at least that deep. The charge of −1 may not be stable at all, since the state at a charge of 0 may lie lower.", "At a charge of +3, it has 9 O at 2.30 to 2.67 Å and 3 N at 2.68 to 2.79 Å, and 2 O atoms have moved 1.6 Å away from it. At a charge of +1, it has 7 O at 2.26 to 2.64 Å and 1 N at 2.51 Å, and one O atom has moved 1.9 Å away from it. At a charge of −1, it has 3 O at 2.04 to 2.27 Å, and 2 O atoms have moved 1.5 to 1.8 Å away from it. At a charge of +2 the defect has the trapped electron. 33% of its orbital is on one N, with 50% in all on three O nearby. The N's 3 bonds to O, of 1.23 to 1.27 Å, lengthen by 0.05 Å. The N moves 0.23 Å out of the plane of those three.", "Formation energy, not settled: 4.02 eV with the Fermi level in mid-gap (−2.03 eV at the valence-band top and 2.66 eV at the conduction-band bottom), with a chemical potential, counted from the element at 0 K, of −3.24 eV for Bi, in equilibrium with N₂ gas at 1000 K and 1 bar and solid Bi₅O₇(NO₃) from the Materials Project. By these energies the crystal can't form from N₂ and O₂ at 1000 K and 1 bar (−1.03 eV for N and −1.10 eV for O), so the growth that needs the least of those gases is taken, whether or not it is the best. Where the energy is below zero, the defect would form until it had moved the Fermi level.", "At a charge of +2 the defect can capture a hole from the valence-band top, which frees 1.96 eV. Its luminescence isn't settled, since its levels aren't, so these numbers are only for information. The atoms then move, by 3.3 amu^½ Å in mass-weighted distance, and give 1.24 eV to phonons, so the emission peaks at 0.71 eV. Of that relaxation, 0.35 eV is the correction for the cell's size, mostly for the ions' polarisation beyond it. The motion and its forces are only those within the cell. By the forces that set off that motion, the phonons' mean energy is 76 meV, and so the Huang–Rhys factor is 16. That makes the band 0.72 eV wide at half its height in the cold, and 0.76 eV at 300 K. The two states' parabolas cross 0.10 eV up, which is the classical barrier to capture without light. Any error in HSE06's gap passes into these energies.", "At a charge of +2, 0, −1, −2 and −3 at least one starting structure didn't settle, or rearranged the whole cell, and is left out. The search stops at a charge of +3, though the defect has more electrons to lose. So a level may be missing, and the formation energy too high where the Fermi level is low.", "These further numbers aren't settled. A state at a charge of −3 isn't counted, since the whole cell rearranged. If it is counted, then by r²SCAN+rVV10's own states, at +3, +1, −1 and −3, without the trapped one, (−1/−3) lies 0.61 eV below the conduction-band bottom. With a calculated band mass of 1.9 free-electron masses, a hydrogen-like model would bind the electron at a charge of 0 by roughly 0.038 eV."], "on_the_method": {"known_error": "This sort of defect wasn't checked systematically, but donors' levels deeper than 0.1 eV were 0.4 eV from measured ones on average, and anion vacancies' 0.6 eV; formation energies were 0.5 eV off for Schottky and Frenkel pairs, nearly all in halides, and a like calculation of neutral oxygen vacancies was 0.8 eV off."}}, "run_times": {"this_property": ["Our DFT code, r²SCAN single point (24 atoms, 36 k-points): 14 s on 4 vCPUs (AMD EPYC).", "Our DFT code, r²SCAN single point (24 atoms, 150 k-points): 9 s on 16 vCPUs (AMD EPYC).", "Our DFT code, r²SCAN single point with band energies, 3 runs (24 atoms, 36 k-points): from 8 s (bands at 50 k-points) to 10 s (bands at 44 k-points) on 16 vCPUs (AMD EPYC), summing to 28 s.", "Our DFT code, HSE06 single point with band energies, 2 runs (24 atoms, 18 k-points): 50 s (bands at 1 k-point) and 61 s (bands at 3 k-points) on 16 vCPUs (Intel Xeon).", "Our DFT code, r²SCAN single point with band energies (24 atoms, 64 k-points, bands at 4 k-points): 25 s on 4 vCPUs (Intel Xeon).", "Our DFT code, r²SCAN DFPT Γ-point phonons, permittivity and Born charges with their ground state (24 atoms, 36 k-points, further k-points of its own for the field's response): 1.8 min on 16 vCPUs (Intel Xeon).", "Our DFT code, r²SCAN DFPT Γ-point phonons with their ground state (24 atoms, 120 k-points): 2.4 min on 16 vCPUs (Intel Xeon).", "pydefect, finite-size charge corrections, 41 runs: 2 to 6 s each on 4 vCPUs, summing to 1.9 min.", "Its runs, timed or not, include those on the perfect crystal, and any on an element, but not those behind its hull of competing phases."]}}